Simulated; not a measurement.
{"formula": "MgHf2Ti2", "space_group": "Cmmm", "property": "magnetic ground state among collinear orders", "method": {"name": "r²SCAN", "program": "dft", "known_error": "On metals with no moment on V to Ni or in an f shell in our tests, it told rightly whether a magnet has a net moment or is an antiferromagnet in 4 of 7, gave moments to 7 of 18 that have no magnetic order, and made weak magnets' moments several times too large. Its competing phases and elements may have used any of our builds. Put on one zero, their energies agreed within 0.13 meV per atom in nine of ten, but about one magnetic run in fifty ended in another state."}, "notes": ["The values leave out spin–orbit coupling."], "values": {"magnetic_order": "none", "kind_of_order_is_decided_in_this_method": true, "net_moment_μB_per_formula_unit": 0.0}, "structure": {"cell": {"a": 4.699, "b": 14.35, "c": 2.987}, "sites": [["Mg", "2a", 0, 0, 0], ["Hf", "4j", 0, 0.387, 0.5], ["Ti", "4i", 0, 0.2111, 0]], "relaxed_in": "r²SCAN", "starting_structure": "a calculated one from the Alexandria database"}, "ground_state": {"method": "r²SCAN", "program": "dft", "energy_above_hull_meV_per_atom": 79}, "notes_on_the_results": {"notes": ["No lower state came from starting with parallel or opposed spins."]}}